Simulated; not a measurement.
{"formula": "CaIrF6", "space_group": "C2/m", "property": "orbital make-up of the electronic states", "method": {"name": "r²SCAN, with Löwdin's projections of the states", "program": "our DFT code", "known_error": "In our tests on 61 crystals, our DFT code and VASP agreed within 0.05 eV on a centre and 1 point on a share nine times in ten, but another choice of orbitals often changes a share by 10 to 60% of itself, and typically moves a centre by 0.1 eV, or by 0.3 for an early metal's d and 0.7 for a metal's p."}, "notes": ["Our DFT code projects the states on free atoms' orbitals, made orthogonal by Löwdin's method, and our own script averages over energy, so counts and shares are approximate.", "A shell's centre is the mean energy of the middle 80% of its filled states, over all its element's atoms, and its marks are the means around their 10% and 90% points. Its count includes its share of the bonds, so a formally empty shell has one too.", "What a shell has below the lowest energy that is counted, as in the 2s bands of N, O and F, is left out, so its count can be short.", "Energies are from the valence-band top, and states are counted down to −12 eV. A shell may have gaps between its marks, so its centre is a mean and needn't be a level. Weight in a distant band can pull a mark far out, and the centre too.", "The shares of the highest filled and the lowest empty state are means over any states that are degenerate with them. Those within 0.3 eV can differ, since a flatter band nearby can outweigh that state.", "The rest of the states lies in shells that aren't named, such as most elements' outer s, or in no orbital, as between the atoms. Most metals' empty p shells aren't projected on, so their neighbours' counts and shares take in part of that weight.", "The empty d shell of Ca is projected on for the shares, and not for the counts.", "The d shell of Ca is wide enough to take in part of the neighbours' states, so its weight in the filled states can be too high.", "These states are calculated without spin–orbit coupling, which would split Ir 5d.", "The remaining notes are on the crystal's structure and ground state.", "The magnetic orders were compared without spin–orbit coupling, which is strong on Ir, and can change which is lowest.", "r²SCAN can choose the wrong magnetic order, or give one to a crystal that really has none."], "caution": "The crystal's structure or ground state is in some doubt; see the notes after the results.", "values": {"filled_shells": {"Ir 5d": {"electrons_per_atom": 6.4, "centre_eV": -3.26, "lower_mark_eV": -7.2, "upper_mark_eV": -0.1}, "F 2p": {"electrons_per_atom": 5.6, "centre_eV": -4.58, "lower_mark_eV": -6.7, "upper_mark_eV": -2.9}}, "shares_within_0.3_eV_of_the_valence_band_top_percent": {"Ir 5d": 67, "F 2p": 31, "Ca 3d": 1, "the rest": 1}, "shares_within_0.3_eV_of_the_conduction_band_bottom_percent": {"Ir 5d": 72, "F 2p": 26, "Ca 3d": 1, "the rest": 1}, "shares_of_the_highest_filled_state_percent": {"Ir 5d": 66, "F 2p": 33, "Ca 3d": 1, "the rest": 1}, "shares_of_the_lowest_empty_state_percent": {"Ir 5d": 72, "F 2p": 26, "Ca 3d": 2, "the rest": 1}}, "structure": {"cell": {"a": 9.845, "b": 5.891, "c": 5.648, "beta": 125.88}, "sites": [["Ca", "2a", 0, 0, 0], ["Ir", "2d", 0, 0.5, 0.5], ["F", "4i", 0.2676, 0, 0.384], ["F", "8j", 0.0586, 0.2692, 0.7855]], "relaxed_in": "r²SCAN", "starting_structure": "a calculated one from the Alexandria database"}, "ground_state": {"method": "r²SCAN", "program": "our DFT code", "energy_above_hull_meV_per_atom": 6, "magnetic_order": "antiferromagnetic"}, "notes_on_the_results": {"notes": ["The remaining notes are on the crystal's structure and ground state.", "The crystal's relaxation moved far from the starting structure.", "The crystal lies 6 meV per atom above another structure of this formula, one built by analogy with a form of CaRhF₆, in space group R-3.", "Without a U, the gap in r²SCAN of a compound with moments on an open d shell can be several times too narrow."]}, "run_times": {"this_property": ["Our DFT code, r²SCAN single point with density of states, 2 runs (16 atoms, 100 k-points, 700-point k-mesh for the density of states, spin-polarised): 2.1 to 2.2 min each on 16 vCPUs (AMD EPYC).", "Of these, the runs added for the analysis of the shells (methods run: r²SCAN) used 35 vCPU-minutes.", "Of these, the runs added for the analysis of the band edges (methods run: r²SCAN) used 33 vCPU-minutes.", "A calculation may also rest on runs that weren't added for it."]}}